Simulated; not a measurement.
{"formula": "NaBePO4", "space_group": "P2_1/c", "property": "relaxed structure and ground state", "method": {"name": "r²SCAN", "program": "dft", "in_general": "The crystal is relaxed with density functional theory in a plane-wave PAW code, using r²SCAN, a meta-GGA functional, with spin. DFT starts from a learned potential's guess (PET-MAD or PET-OMat) where that lies near the starting structure, and from the starting structure too where the guess goes far. A few collinear magnetic orders are tried wherever a moment survives, and the relaxation keeps the starting symmetry unless such an order lowers it. All this is at 0 K, for perfectly ordered crystals, without zero-point energy, spin–orbit coupling, a Hubbard U or long-range dispersion forces."}, "values": {"volume_Å3_per_atom": 10.66, "density_g_per_cm3": 2.83, "formation_energy_eV_per_atom": -2.673, "cohesive_energy_eV_per_atom": 5.48, "band_gap_eV": 6.54, "least_direct_gap_eV": 6.54, "magnetic_order": "none"}, "structure": {"cell": {"a": 8.118, "b": 7.787, "c": 16.316, "beta": 119.78}, "sites": [["Na", "4e", 0.0032, 0.0025, 0.2496], ["Na", "4e", 0.2979, 0.0351, 0.0686], ["Na", "4e", 0.3563, 0.0312, 0.5886], ["Be", "4e", 0.0181, 0.1676, 0.4195], ["Be", "4e", 0.3193, 0.167, 0.2404], ["Be", "4e", 0.3421, 0.6671, 0.4091], ["P", "4e", 0.026, 0.7104, 0.9188], ["P", "4e", 0.317, 0.7153, 0.737], ["P", "4e", 0.3402, 0.2123, 0.9085], ["O", "4e", 0.0711, 0.2477, 0.5224], ["O", "4e", 0.1039, 0.5264, 0.9363], ["O", "4e", 0.1185, 0.2318, 0.6866], ["O", "4e", 0.127, 0.2241, 0.8757], ["O", "4e", 0.1929, 0.6649, 0.4481], ["O", "4e", 0.2091, 0.6622, 0.153], ["O", "4e", 0.2479, 0.7346, 0.8089], ["O", "4e", 0.2751, 0.53, 0.6997], ["O", "4e", 0.3848, 0.0294, 0.8902], ["O", "4e", 0.3926, 0.1616, 0.3526], ["O", "4e", 0.4548, 0.2461, 0.5149], ["O", "4e", 0.4687, 0.2488, 0.2127]], "relaxed_in": "r²SCAN", "starting_structure": "a measured one from the Crystallography Open Database", "before_relaxation": {"space_group": "P2_1/c", "cell": {"a": 8.178, "b": 7.818, "c": 16.312, "beta": 120.09}, "sites": [["Na", "4e", 0.0022, 0.0046, 0.2499], ["Na", "4e", 0.2945, 0.0305, 0.0682], ["Na", "4e", 0.3573, 0.0288, 0.5881], ["Be", "4e", 0.0199, 0.1693, 0.419], ["Be", "4e", 0.3191, 0.1699, 0.2411], ["Be", "4e", 0.3419, 0.671, 0.409], ["P", "4e", 0.0256, 0.7098, 0.9187], ["P", "4e", 0.3178, 0.7142, 0.7372], ["P", "4e", 0.3395, 0.2113, 0.9084], ["O", "4e", 0.0699, 0.248, 0.5223], ["O", "4e", 0.1021, 0.5276, 0.9358], ["O", "4e", 0.1193, 0.2314, 0.6855], ["O", "4e", 0.1279, 0.223, 0.8762], ["O", "4e", 0.1922, 0.6674, 0.4473], ["O", "4e", 0.2092, 0.6652, 0.1542], ["O", "4e", 0.2505, 0.7322, 0.8094], ["O", "4e", 0.2775, 0.5298, 0.7006], ["O", "4e", 0.3836, 0.0299, 0.8904], ["O", "4e", 0.3921, 0.1645, 0.353], ["O", "4e", 0.4534, 0.2466, 0.5134], ["O", "4e", 0.4707, 0.2499, 0.2137]]}}, "measured": ["The calculation began from the structure of COD 9009570 (Tschermaks Mineralogische und Petrographische Mitteilungen 20 1 1973)."], "notes_on_the_results": {"notes": ["Relaxed NaBePO₄: space group P2_1/c, 84 atoms in the primitive cell, 10.66 Å³ per atom, 2.83 g/cm³", "Neighbours: Na1 has 12 O at 2.50 to 3.13 Å and 3 Be (1 at 2.94 and 2 at 3.00 Å) [distorted NaO₁₂ icosahedron]. Na2 and Na3 have 6 O at 2.29 to 2.64 Å [more O from 3.11 Å]. Be1, Be2 and Be3 have 4 O at 1.61 to 1.64 Å [BeO₄ tetrahedron, angles 106 to 115°]. P1, P2 and P3 have 4 O at 1.53 to 1.54 Å. O1, O2, O8 and O9 have 1 P at 1.53 to 1.54 Å, 1 Be at 1.63 to 1.64 Å and 2 Na (1 at 2.29 to 2.37 and 1 at 2.62 to 2.84 Å). O3, O4, O7, O11 and O12 have 1 P at 1.54 Å, 1 Be at 1.61 to 1.64 Å and 2 Na at 2.42 to 2.78 Å. O5, O6 and O10 have 1 P at 1.54 Å, 1 Be at 1.62 Å and 2 Na (1 at 2.31 to 2.46 and 1 at 3.01 to 3.13 Å). The shortest Na–Be distance is 2.91 Å, Na–P 3.11 Å, Na–Na 3.40 Å and Be–Be 3.82 Å.", "Formation energy: −2.673 eV per atom, from bcc Na (space group Im-3m), hcp Be (space group P6_3/mmc), black P (space group Cmce; measured enthalpies usually start from red P or else from white P, which lies higher) and O₂ molecules.", "Magnetism: no moments survive from a start with parallel spins.", "Band gap (r²SCAN): 6.54 eV, direct, at Γ."]}, "run_times": {"this_calculation": ["The learned potential PET-MAD, first guess at the structure, which DFT may not use (84 atoms): 14 s on 4 vCPUs (Intel Xeon).", "r²SCAN single point, 2 runs (84 atoms): 19 s (12 k-points, spin-polarised) and 26 s (48 k-points) on 16 vCPUs (AMD EPYC).", "r²SCAN relaxation (84 atoms, 12 k-points, 5 steps): 13 s on 16 vCPUs (AMD EPYC).", "r²SCAN single point with band energies, 2 runs (84 atoms, 12 k-points): 11 s (bands at 5 k-points) and 41 s (bands at 43 k-points) on 16 vCPUs (AMD EPYC).", "Together these used 30 vCPU-minutes."]}}